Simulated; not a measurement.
{"formula": "TiV6Mo3", "space_group": "P2_1/m", "property": "relaxed structure and formation energy", "method": {"name": "r²SCAN", "program": "dft", "known_error": "On magnetic metals in our tests, it missed measured formation enthalpies by 0.08 eV per atom and volumes by 2% on average. Its competing phases and elements may have used any of our builds. Put on one zero, their energies agreed within 0.13 meV per atom in nine of ten, but about one magnetic run in fifty ended in another state."}, "notes": ["A learned potential took the relaxation's first steps, and DFT finished it. No distortion of lower symmetry was looked for, except any that an order of spins or orbitals brings, so the crystal may be unstable against one.", "The hull is built from a list of measured and predicted phases of these elements, in the same method. Most of those were relaxed by a learned potential and then loosely by DFT, which in a few left the potential's cell as it was.", "In our tests the cohesive energies of 22 transition metals missed by 0.4 eV per atom on average, and a compound carries its elements' errors in proportion.", "The states at the Fermi level are averaged over about 0.1 eV.", "A label such as V1 counts that element's sites, in the structure's order.", "The formation energy is relative to ω-Ti (lower in r²SCAN than its usual form), bcc V and bcc Mo.", "Our list of phases has no other structure of this formula, so none was compared.", "r²SCAN can give a metal moments that are too large, or that the real one lacks, and can choose the wrong order."], "values": {"formation_energy_eV_per_atom": -0.065, "energy_above_hull_meV_per_atom": 29, "cohesive_energy_eV_per_atom": 5.03, "band_gap_eV": 0.0, "states_at_fermi_level_per_eV_per_atom": 1.03, "unenhanced_sommerfeld_coefficient_mJ_per_K2_per_mol_of_atoms": 2.42, "density_g_per_cm3": 7.44, "volume_Å3_per_atom": 14.31, "magnetic_order": "antiferromagnetic", "kind_of_order_is_decided_in_this_method": true, "net_moment_μB_per_formula_unit": 0.0, "dimensions_of_bonding": 3, "is_polar": false, "nearest_neighbours_Å": {"V–Mo": 2.58, "V–V": 2.61, "Ti–V": 2.68}, "neighbours": {"Ti": "10 V at 2.68 to 2.98 Å, 2 Ti at 3.05 Å and 2 Mo at 3.07 and 3.10 Å", "V1 and V4": "4 Mo at 2.58 to 2.64 Å, 7 V (1 at 2.61 to 2.62 and 6 at 2.98 to 3.28 Å) and 3 Ti at 2.70 to 2.76 Å", "V2": "5 Mo at 2.60 to 2.68 Å, 8 V (2 at 2.65 and 6 at 2.98 to 3.12 Å) and 1 Ti at 2.68 Å", "V3": "7 Mo at 2.63 to 2.74 Å and 7 V at 2.74 to 3.05 Å", "V5": "8 V at 2.61 to 2.74 Å, 2 Ti at 2.98 Å and 4 Mo (1 at 3.06 and 3 at 3.07 Å)", "V6": "4 Mo (1 at 2.59, 2 at 2.61 and 1 at 2.64 Å), 9 V at 2.66 to 3.12 Å and 1 Ti at 2.69 Å", "Mo1": "11 V at 2.59 to 3.07 Å and 3 Mo (2 at 3.08 and 1 at 3.10 Å)", "Mo2": "9 V (8 at 2.59 to 2.68 and 1 at 3.07 Å), 4 Mo at 3.06 Å and 1 Ti at 3.10 Å", "Mo3": "8 V at 2.58 to 2.67 Å, 5 Mo (2 at 3.06, 2 at 3.08 and 1 at 3.10 Å) and 1 Ti at 3.07 Å"}, "lowest_mixture_of_other_formulas": [{"formula": "V3Mo2", "space_group": "R-3m", "share_of_atoms": 0.75, "formation_energy_eV_per_atom": -0.121, "structure_is_by_analogy": true}, {"formula": "TiV2", "space_group": "I4/mmm", "share_of_atoms": 0.225, "formation_energy_eV_per_atom": -0.016, "structure_is_from": "Alexandria"}, {"formula": "Ti", "share_of_atoms": 0.025}], "energy_above_that_mixture_meV_per_atom": 29}, "structure": {"cell": {"a": 7.541, "b": 4.286, "c": 9.2, "beta": 105.73}, "sites": [["Ti", "2e", 0.0493, 0.25, 0.3994], ["V", "2e", 0.1619, 0.25, 0.7112], ["V", "2e", 0.3511, 0.25, 0.2986], ["V", "2e", 0.552, 0.25, 0.9011], ["V", "2e", 0.737, 0.25, 0.4954], ["V", "2e", 0.8556, 0.25, 0.7913], ["V", "2e", 0.9468, 0.25, 0.0951], ["Mo", "2e", 0.2448, 0.25, 0.0056], ["Mo", "2e", 0.4514, 0.25, 0.6016], ["Mo", "2e", 0.6513, 0.25, 0.1975]], "relaxed_in": "r²SCAN", "before_relaxation": {"source": "a calculated one from the Alexandria database", "space_group": "P2_1/m", "cell": {"a": 7.55, "b": 4.323, "c": 9.202, "beta": 105.37}, "sites": [["Ti", "2e", 0.0493, 0.25, 0.3988], ["V", "2e", 0.16, 0.25, 0.7101], ["V", "2e", 0.3496, 0.25, 0.2973], ["V", "2e", 0.5524, 0.25, 0.9009], ["V", "2e", 0.7383, 0.25, 0.497], ["V", "2e", 0.8553, 0.25, 0.7912], ["V", "2e", 0.9486, 0.25, 0.0957], ["Mo", "2e", 0.2453, 0.25, 0.0051], ["Mo", "2e", 0.4505, 0.25, 0.601], ["Mo", "2e", 0.6519, 0.25, 0.1981]]}}, "notes_on_the_results": {"notes": ["The relaxed crystal is itself among the listed phases, one from Alexandria."]}, "run_times": {"relaxation_and_ground_state": ["The learned potential PET-OMat, first guess at the structure, which DFT may not use (20 atoms): 7 s on 4 vCPUs (AMD EPYC).", "r²SCAN single point, 2 runs (20 atoms): 40 s (36 k-points, spin-polarised) and 5.8 min (320 k-points) on 4 vCPUs (AMD EPYC).", "r²SCAN single point, 19 runs (20 atoms): from 10 s (120 k-points, light settings) to 1.8 min (320 k-points, spin-polarised) on 16 vCPUs, summing to 14 min.", "r²SCAN relaxation, 3 runs (20 atoms): from 45 s (320 k-points, 5 steps) to 4.2 min (320 k-points, spin-polarised, 6 steps) on 16 vCPUs, summing to 7.4 min.", "r²SCAN single point with band energies (20 atoms, 320 k-points, bands at 251 k-points, spin-polarised): 3.2 min on 16 vCPUs (AMD EPYC).", "Together these used 7.0 vCPU-hours."]}}